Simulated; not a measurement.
{"formula": "LiClF", "space_group": "P-1", "property": "effective masses", "method": {"name": "r²SCAN+rVV10 without spin–orbit coupling or phonons, as the bare bands' conductivity masses, averaged over each edge's carriers at 300 K", "program": "The DFT code and BoltzTraP2 26.3.1"}, "notes": ["A carrier's mass is the harmonic mean over directions.", "The distance to the next band is the least at one k-point, among the states within 0.1 eV of the edge.", "Values are capped at 50 mₑ. A heavier mass is only rough, and the interpolation's noise can make it far too light.", "Coordinates of k are in the reciprocal axes of the conventional cell.", "The remaining notes are on the crystal's structure and ground state.", "The gap of a halide in r²SCAN+rVV10 is typically 25 to 35% too narrow, by our tests."], "caution": "Some of these results are doubtful; see the notes after them.", "structure": {"cell": {"a": 3.647, "b": 3.75, "c": 7.187, "alpha": 93.53, "beta": 93.03, "gamma": 90.15}, "sites": [["Li", "2i", 0.2527, 0.2515, 0.0205], ["Cl", "2i", 0.0823, 0.5884, 0.3793], ["F", "2i", 0.2563, 0.7573, 0.0504]], "relaxed_in": "r²SCAN+rVV10", "starting_structure": "a calculated one from the Alexandria database"}, "values": {"electron_mass_mₑ": 5.6, "electron_masses_by_direction_mₑ": {"at 17° from c": 2.2, "at 2° from [1−10]": 19, "at 22° from [110]": 26}, "electron_mass_within_layers_mₑ": 14, "electron_density_of_states_mass_mₑ": 10, "effective_density_of_conduction_states_at_300_K_per_cm3": 8.2e+20, "conduction_bottom_at": "zone-boundary point k = (0, 0, 0.5)", "distance_to_the_next_conduction_band_eV": 3.5, "hole_mass_mₑ": 11, "hole_masses_by_direction_mₑ": {"at 9° from a": 4.5, "at 9° from b": 31, "at 3° from the normal to the ab plane": "over 50"}, "hole_mass_within_layers_mₑ": 7.9, "hole_density_of_states_mass_mₑ": 16, "effective_density_of_valence_states_at_300_K_per_cm3": 1.5e+21, "valence_top_at": "zone-boundary point k = (0, 0.5, 0)", "distance_to_the_next_valence_band_eV": 0.1}, "ground_state": {"method": "r²SCAN+rVV10", "program": "dft", "energy_above_hull_meV_per_atom": 108, "magnetic_order": "none"}, "notes_on_the_results": {"notes": ["Holes, whose edge lies at the zone-boundary point k = (0, 0.5, 0): 4.51 mₑ at 9° from a, 30.6 at 9° from b and 110 at 3° from the normal to the ab plane, with a harmonic mean of 11.4. Within the layers the mass runs from 4.51 mₑ at 9° from a to 30.6 at 9° from b, with a harmonic mean of 7.86. Their density-of-states mass, with all bands and valleys, is 15.6 mₑ. At the edge's own wavevector, the next band lies 0.40 eV lower. Among the states within 0.1 eV of the edge, that vertical distance falls to about 0.10 eV."], "on_the_method": {"known_error": "We have no test on bands as narrow as its electrons' and holes', whose masses depend strongly on the functional, and whose real carriers often hop as small polarons."}}, "run_times": {"this_property": ["r²SCAN+rVV10 single point with band energies, 5 runs (6 atoms, 96 k-points): from 2 s (bands at 270 k-points) to 7 s (bands at 320 k-points) on 16 vCPUs, summing to 21 s.", "r²SCAN+rVV10 single point with band energies (6 atoms, 96 k-points, bands at 1 k-point): 7 s on 4 vCPUs (Intel Xeon).", "BoltzTraP2, band interpolation and Boltzmann transport (6 atoms, 3 bands, 799 irreducible k-points): 22 s on 4 vCPUs (AMD EPYC).", "Together these used 7.5 vCPU-minutes."]}}